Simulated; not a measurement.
{"formula": "Ti2MnCoIr2Ga2", "space_group": "P-4m2", "property": "magnetic moments under pressure", "method": {"name": "r²SCAN, from cells of slightly less and more volume with the shape and atoms relaxed, at 0 K", "program": "dft", "known_error": "In our tests of r²SCAN on three strongly magnetic metals, the net moment's fall with pressure was within 12% of the measured one in two of them, but three times too small in YFe₂, and in 29 crystals whose d ln m/d ln V was 1 or more, another meta-GGA found no magnetic order in half, and typically differed by a factor of two in the rest."}, "notes": ["The values leave out spin–orbit coupling.", "The remaining notes are on the crystal's structure and ground state.", "r²SCAN puts the magnetic metals Cr, Fe and Co too low in energy beside many of their compounds, so one that has been made can seem unstable, most of all where that element is among its competing phases.", "r²SCAN can give a metal moments that are too large, or that the real one lacks, and can choose the wrong order."], "structure": {"cell": {"a": 4.247, "c": 6.192}, "sites": [["Ti", "2g", 0, 0.5, 0.2595], ["Mn", "1a", 0, 0, 0], ["Co", "1c", 0.5, 0.5, 0.5], ["Ir", "1b", 0.5, 0.5, 0], ["Ir", "1d", 0, 0, 0.5], ["Ga", "2g", 0, 0.5, 0.7428]], "relaxed_in": "r²SCAN", "starting_structure": "a calculated one from the Open Quantum Materials Database"}, "values": {"log_moment_slope_with_log_volume": 0.85, "hydrostatic_bulk_modulus_GPa": 183}, "ground_state": {"method": "r²SCAN", "program": "dft", "energy_above_hull_meV_per_atom": 17, "magnetic_order": "ferrimagnetic"}, "notes_on_the_results": {"notes": ["With 2% less and more volume (steps of 0.02 in ln V), and the shape and atoms relaxed, in the same magnetic order, the pressure changes by +3.80 and −3.50 GPa, which is a bulk modulus of 183 GPa. Each 1% of volume changes a by 0.26% and c by 0.47%.", "The integral of the spin density's size, which is 0.81 μB per atom, changes by −1.78% when squeezed and by +1.62% when stretched, so d ln m/d ln V is 0.85. The net moment changes by −0.068 and +0.062 μB per formula unit."]}, "run_times": {"this_property": ["r²SCAN relaxation in a fixed cell, 7 runs (8 atoms, 768 k-points, spin-polarised): from 9 s (1 step) to 64 s (3 steps) on 16 vCPUs, summing to 3.0 min."]}}